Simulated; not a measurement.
{"formula": "RbPa(PO4)2", "space_group": "P-3", "property": "spin–orbit splittings at the band edges", "method": {"name": "r²SCAN with spin–orbit coupling", "program": "dft", "known_error": "In our tests on 11 semiconductors with no atom heavier than tellurium, r²SCAN's split-off energies were typically 5% under the measured ones (in Carrier and Wei, arXiv:cond-mat/0403409), while its gaps are usually too narrow, and its spin splittings have had only one test against measurement (Sakano et al., arXiv:1205.3005)."}, "notes": ["The bands, and so the gap, were made self-consistent with spin–orbit coupling, with no atom moved.", "The crystal has an inversion, which with time reversal keeps every level twofold, so no band's spins are split.", "The remaining notes are on the crystal's structure and ground state.", "Few compounds of Pa have been made, so a missing competing phase is likelier than usual.", "Where empty 5f levels set the gap, that in r²SCAN can be far narrower than a hybrid functional's, and we haven't tested it against measurement.", "With spin–orbit coupling a gap in r²SCAN is usually too narrow, so it needn't be nearer the real one than the gap without."], "values": {"r²SCAN_gap_without_the_coupling_eV": 2.92, "r²SCAN_gap_with_the_coupling_eV": 2.77, "valence_top_at": "Γ", "conduction_bottom_at": "L", "valence_spin_splitting_meV": 0, "valence_spin_splitting_coefficient_α_eV_Å": 0, "conduction_spin_splitting_meV": 0, "conduction_spin_splitting_coefficient_α_eV_Å": 0}, "structure": {"cell": {"a": 5.265, "c": 8.682}, "sites": [["Rb", "1a", 0, 0, 0], ["Pa", "1b", 0, 0, 0.5], ["P", "2d", "1/3", "2/3", 0.2785], ["O", "2d", "1/3", "2/3", 0.1085], ["O", "6g", 0.0988, 0.3671, 0.3502]], "relaxed_in": "r²SCAN", "starting_structure": "a calculated one from the Alexandria database"}, "ground_state": {"method": "r²SCAN", "program": "dft", "energy_above_hull_meV_per_atom": 0, "magnetic_order": "none"}, "notes_on_the_results": {"notes": ["Without the coupling, neither edge is a threefold level that lies clear of the other bands, so no split-off energy is given."]}, "run_times": {"this_property": ["r²SCAN+SOC single point with band energies (12 atoms, 48 k-points, with a search for the band edges over many further k-points): 8 s on 16 vCPUs (AMD EPYC)."]}}